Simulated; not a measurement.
{"formula": "Zn2TeSe", "space_group": "P3m1", "property": "band gap", "method": {"name": "HSE06, without phonons or spin–orbit coupling, but for the values that name the coupling", "program": "dft", "known_error": "In our tests on 150 semiconductors to which it gave 1 to 4 eV, HSE06 missed the measured gap by 0.3 eV on average, and was up to about 1 eV too narrow in ionic ones."}, "notes": ["The change that spin–orbit coupling makes to the gap is from HSE06 made self-consistent with it.", "In our tests on 16 gaps under 4 eV, HSE06 with the coupling was 0.2 eV narrower than measured on average, and it can be 1 eV narrower in an ionic crystal."], "caution": "The crystal's structure or ground state is in some doubt; see the notes after the results.", "structure": {"cell": {"a": 4.139, "c": 6.809}, "sites": [["Zn", "1a", 0, 0, 0], ["Zn", "1b", "1/3", "2/3", 0.4679], ["Te", "1a", 0, 0, 0.613], ["Se", "1b", "1/3", "2/3", 0.1092]], "relaxed_in": "r²SCAN+rVV10", "starting_structure": "a calculated one from the Alexandria database"}, "values": {"band_gap_eV": 1.5, "gap_type": "direct", "valence_top_at": "Γ", "conduction_bottom_at": "Γ", "least_direct_gap_eV": 1.5, "band_gap_with_spin_orbit_eV": 1.21, "least_direct_gap_with_spin_orbit_eV": 1.21}, "measured": ["Measured on ZnSe0.5Te0.5 (alloy, F-43m): band gap 2.12 eV.", "Measured on ZnSe0.5Te0.5 (alloy, F-43m): band gap 2.3 eV."], "ground_state": {"method": "r²SCAN+rVV10", "program": "dft", "energy_above_hull_meV_per_atom": 36, "band_gap_eV": 1.0, "band_gap_with_spin_orbit_eV": 0.74, "magnetic_order": "none"}, "notes_on_the_results": {"notes": ["The remaining notes are on the crystal's structure and ground state.", "Another structure of this formula, one from Alexandria in space group I-42d, lies 22 meV per atom below the crystal."]}, "run_times": {"this_property": ["HSE06 single point, 2 runs (4 atoms): 6 s (48 k-points) and 12 s (196 k-points) on 16 vCPUs (AMD EPYC).", "HSE06+SOC single point (4 atoms, 48 k-points): 21 s on 16 vCPUs (AMD EPYC).", "Together these used 10 vCPU-minutes."]}}